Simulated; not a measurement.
{"formula": "Pd2Al", "space_group": "Pnma", "property": "relaxed structure and ground state", "method": {"name": "BEEF-vdW", "program": "VASP 6.6.1", "in_general": "The crystal is relaxed with density functional theory in VASP, a plane-wave PAW code, using BEEF-vdW, a nonlocal van der Waals functional that was trained on molecules, solids and surfaces, with spin. DFT starts from a learned potential's guess (PET-MAD or PET-OMat) where that lies near the starting structure, and from the starting structure too where the guess goes far. A few collinear magnetic orders are tried wherever a moment survives, and the relaxation keeps the starting symmetry unless such an order lowers it. All this is at 0 K, for perfectly ordered crystals, without zero-point energy, spin–orbit coupling or a Hubbard U. VASP gives the energies, forces and stresses, and our own optimiser moves the atoms and the cell, with the stress corrected for the finite cutoff."}, "values": {"volume_Å3_per_atom": 15.0, "density_g_per_cm3": 8.85, "formation_energy_eV_per_atom": -0.79, "band_gap_eV": 0.0, "magnetic_order": "none"}, "structure": {"cell": {"a": 5.513, "b": 4.132, "c": 7.9}, "sites": [["Pd", "4c", 0.0403, 0.25, 0.2096], ["Pd", "4c", 0.1655, 0.25, 0.5662], ["Al", "4c", 0.1981, 0.25, 0.8942]], "relaxed_in": "BEEF-vdW", "starting_structure": "a calculated one from the Materials Project", "before_relaxation": {"space_group": "Pnma", "cell": {"a": 5.42, "b": 4.072, "c": 7.813}, "sites": [["Pd", "4c", 0.0426, 0.25, 0.2118], ["Pd", "4c", 0.1658, 0.25, 0.5661], ["Al", "4c", 0.1946, 0.25, 0.8949]]}}, "notes_on_the_results": {"notes": ["Relaxed Pd₂Al: space group Pnma, 12 atoms in the primitive cell, 15.00 Å³ per atom, 8.85 g/cm³", "Neighbours: Pd1 has 5 Al (2 at 2.58, 1 at 2.64 and 2 at 2.91 Å) and 8 Pd at 2.83 to 3.00 Å. Pd2 has 5 Al (2 at 2.58, 2 at 2.60 and 1 at 2.95 Å) and 8 Pd at 2.86 to 3.00 Å. Al has 10 Pd at 2.58 to 2.95 Å. The shortest Al–Al distance is 3.44 Å.", "Formation energy: −0.790 eV per atom, from fcc Pd (space group Fm-3m, ferromagnetic in BEEF-vdW, unlike the real metal) and fcc Al (space group Fm-3m).", "Magnetism: no moments. No lower state came from starting with parallel spins.", "Band gap (BEEF-vdW): none, so it is a metal. The density of states at the Fermi level, averaged over about 0.1 eV, is 0.40 per eV per atom."]}, "run_times": {"this_calculation": ["VASP, BEEF-vdW single point, 4 runs (12 atoms): from 1.7 min (120 k-points, light settings) to 3.2 min (240 k-points) on 16 vCPUs (AMD EPYC), summing to 10 min.", "The learned potential PET-OMat, finite-difference Hessian to precondition DFT's relaxation (12 atoms): 10 s on 4 vCPUs (AMD EPYC).", "VASP, BEEF-vdW relaxation (12 atoms, 108 k-points, 4 steps): 7.2 min on 16 vCPUs (AMD EPYC).", "VASP, BEEF-vdW single point with band energies (12 atoms, 240 k-points, bands at 137 k-points): 7.4 min on 16 vCPUs (AMD EPYC).", "Together these used 6.6 vCPU-hours."]}}